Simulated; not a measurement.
{"formula": "Ti6Ru7Al16", "space_group": "Fm-3m", "property": "Raman spectrum", "method": {"name": "harmonic modes at Γ, from force constants by displacements in r²SCAN", "program": "The DFT code, with our own scripts for the modes and their symmetries", "known_error": "In our tests on 8 metals, half of 23 measured Raman lines were met within 2.1%, but three were 13 to 15% off."}, "notes": ["The lines' areas aren't calculated.", "The magnetic order has less symmetry than the atoms, and the modes are averaged over its domains, so any splitting that it causes is left out.", "Scattering by magnons is left out.", "The k-points can move a metal's low modes far: in our tests a denser mesh raised one by half in one metal, and made a large imaginary one real in another.", "The remaining notes are on the crystal's structure and ground state.", "r²SCAN can give a metal moments that are too large, or that the real one lacks, and can choose the wrong order."], "caution": "Some of these results are doubtful; see the notes after them.", "values": {"lines_allowed_by_symmetry": 11, "strongest_line_cm-1": null, "strongest_line_percent_of_area": null, "strongest_line_efficiency_1e-9_per_cm_per_sr": null, "total_efficiency_1e-9_per_cm_per_sr": null, "lines": [{"frequency_cm-1": 102, "symmetry": "Eg", "kinetic_energy_and_motion": "Ti 90%"}, {"frequency_cm-1": 107, "symmetry": "A1g", "kinetic_energy_and_motion": "Ti 91%"}, {"frequency_cm-1": 113, "symmetry": "T2g", "kinetic_energy_and_motion": "Ti 64%, Al 36%"}, {"frequency_cm-1": 231, "symmetry": "A1g", "kinetic_energy_and_motion": "Al 91%"}, {"frequency_cm-1": 247, "symmetry": "T2g", "kinetic_energy_and_motion": "Al 79%, Ti 21%"}, {"frequency_cm-1": 290, "symmetry": "T2g", "kinetic_energy_and_motion": "Al 99%"}, {"frequency_cm-1": 299, "symmetry": "Eg", "kinetic_energy_and_motion": "Al 90%"}, {"frequency_cm-1": 318, "symmetry": "T2g", "kinetic_energy_and_motion": "Al 88%"}, {"frequency_cm-1": 366, "symmetry": "A1g", "kinetic_energy_and_motion": "Al 100%"}, {"frequency_cm-1": 382, "symmetry": "Eg", "kinetic_energy_and_motion": "Al 100%"}, {"frequency_cm-1": 397, "symmetry": "T2g", "kinetic_energy_and_motion": "Al 98%"}], "optical_modes_by_where_symmetry_allows_them": {"Raman": "3A1g + 3Eg + 5T2g", "infrared": "9T1u", "neither Raman nor infrared": "3A2u + 3Eu + 3T1g + 5T2u"}}, "structure": {"cell": {"a": 12.073}, "sites": [["Ti", "24e", 0.2905, 0, 0], ["Ru", "4a", 0, 0, 0], ["Ru", "24d", 0, 0.25, 0.25], ["Al", "32f", 0.12, 0.12, 0.12], ["Al", "32f", 0.3414, 0.3414, 0.3414]], "relaxed_in": "r²SCAN", "starting_structure": "a calculated one from the Materials Project"}, "ground_state": {"method": "r²SCAN", "program": "dft", "energy_above_hull_meV_per_atom": 97, "magnetic_order": "antiferromagnetic", "kind_of_order_is_decided_in_this_method": false}, "notes_on_the_results": {"notes": ["In r²SCAN the crystal has no gap, so any laser would be in resonance.", "Its harmonic spectrum, by frozen waves, has a mode of 50i cm⁻¹ at X, so the crystal may distort at 0 K, and all of this is for the undistorted structure. r²SCAN can invent an imaginary mode in a magnetic metal: in our test it gave a stable ferromagnet (hcp Co) a large one, in two programs.", "The remaining notes are on the crystal's structure and ground state.", "The magnetic order is undecided, since the lowest states are too close to rank with confidence.", "In its magnetic order, a distortion strains the crystal by up to 0.2% and shifts atoms by up to 0.01 Å, which is averaged out in the structure that is given."]}, "run_times": {"this_property": ["r²SCAN finite-difference Γ-point phonons with their ground state (58 atoms, 96 k-points, spin-polarised): 3.5 h on 16 vCPUs (AMD EPYC)."]}}